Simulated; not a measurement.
{"formula": "Ca2BiVO6", "space_group": "Cmc2_1", "property": "point defect", "of": {"defect": "interstitial H"}, "method": {"name": "r²SCAN supercell at one k-point, searched from several starting structures in PBEsol, corrected for its size, and set against HSE06's band edges", "program": "VASP 6.6.1, with our DFT code for the band edges and the permittivity, and pydefect 0.10.1 for the correction", "known_error": "Hydrogen's levels were 0.07 eV from measured ones on average in eight semiconductors, though in wide gaps it came out deep where a shallow state is also seen; formation energies were 0.5 eV off for Schottky and Frenkel pairs, nearly all in halides, and a like calculation of neutral oxygen vacancies was 0.8 eV off."}, "notes": ["Charges from +1 to −3 were calculated, in a supercell of 80 atoms whose images lie 10.5 Å apart. There, at one mean-value k-point, away from Γ, VASP relaxed 17 defect structures with PBEsol, and then, with r²SCAN, the best at each charge that the defect held. A relaxation stops, often at its first step in the second functional, once it is predicted to gain under 4 meV more in the first or 8 meV in the second, and that gain is counted. One that runs out of steps may have up to 50 meV left. The size correction (after Kumagai and Oba) uses a static permittivity of 9.9 to 15.7 by axis.", "A charge more negative than −1 would be unusual for this defect, and isn't counted. Its last electrons may be trapped on the host's atoms beside it. Whether a charge more negative than −1 is stable isn't known, since that turns on an energy that this method can't give.", "Only its likeliest places were calculated, so a lower one may have been missed. Only the nearest neighbours are listed, so longer bonds may be left out. In such a compound of Bi and V, HSE06's gap may be too wide as well as too narrow, and the levels' depths err with it. The edges' error also passes into the formation energies of charged states, and of those with a shallow or localised carrier."], "caution": "Some of these results are doubtful; see the notes after them.", "structure": {"cell": {"a": 8.877, "b": 11.937, "c": 5.545}, "sites": [["Ca", "8b", 0.1965, 0.1064, 0], ["Bi", "4a", 0, 0.4099, 0.0139], ["V", "4a", 0, 0.1836, 0.4523], ["O", "4a", 0, 0.0534, 0.3216], ["O", "4a", 0, 0.1825, 0.7621], ["O", "8b", 0.1525, 0.496, 0.7532], ["O", "8b", 0.1559, 0.2475, 0.3343]], "relaxed_in": "r²SCAN", "starting_structure": "a calculated one from the Materials Project"}, "values": {"host_band_gap_eV": 4.2, "stable_charges": [1, -1], "further_charges_may_be_stable": true, "transition_levels": [{"charges": "+1/-1", "above_valence_band_eV": 2.89, "below_conduction_band_eV": 1.32}], "formation_energy_with_fermi_level_at_valence_band_top_eV": {"+1": -1.07, "-1": 4.7}, "formation_energy_with_fermi_level_in_mid_gap_eV": 1.03, "growth_for_these_energies": {"favours_the_defect": "most", "chemical_potentials_from_elements_at_0_K_eV": {"H": -0.71}, "in_equilibrium_with": ["H₂ gas at 1000 K and 1 bar"]}}, "ground_state": {"method": "r²SCAN", "program": "our DFT code", "energy_above_hull_meV_per_atom": 0, "magnetic_order": "none"}, "notes_on_the_results": {"notes": ["Aligned by the mean electrostatic potential, HSE06's valence-band top lies 0.43 eV below r²SCAN's, and its conduction-band bottom 0.55 eV above r²SCAN's, whose gap is 3.22 eV with the supercell's settings. These values leave out spin–orbit coupling, which hardly changes the ground state's gap. Unless it is said below, a deep level stays put while those edges move, so its depth changes by that edge's shift.", "The level (+1/−1) takes more than one electron at once, but there the charge 0 lies 0.01 eV higher with its electron self-trapped (and its self-interaction taken out), so near that a negative U isn't shown.", "At a charge of +1, it has 1 O at 0.99 Å. At a charge of −1, it has 1 V at 1.88 Å. At a charge of −2, with one unpaired electron and 90% of the atoms' spin on one V, it has 1 V at 1.84 Å.", "The following capture's numbers are only for information, and aren't settled, since one of its two states is never stable. At a charge of 0 the defect can capture a hole from the valence-band top, which frees 2.90 eV. The atoms then move, by 2.4 amu^½ Å in mass-weighted distance, and give 0.94 eV to phonons, so the emission peaks at 1.95 eV. Of that relaxation, 0.28 eV is the correction for the cell's size, mostly for the ions' polarisation beyond it. The motion and its forces are only those within the cell. By the forces that set off that motion, the phonons' mean energy is 73 meV, and so the Huang–Rhys factor is 13. That makes the band 0.62 eV wide at half its height in the cold, and 0.66 eV at 300 K. The two states' parabolas cross 1.0 eV up, which is the classical barrier to capture without light. Any error in HSE06's gap passes into these energies. This capture is at the level (+1/0), 2.90 eV above the valence-band top and 1.31 eV below the conduction-band bottom. That isn't among the levels above, since the state at a charge of 0 misses being stable by 0.01 eV where it comes nearest. In that state the electron traps itself. 77% of its orbital is on one V. The V's 4 bonds to O, of 1.72 Å, lengthen by between 0.05 and 0.08 Å.", "These numbers aren't settled, and are only for information. With the Fermi level at the valence-band top, the formation energy came out at 8.43 eV at a charge of −2. Counted from the valence-band top, the runs put the level (−1/−2) at 3.73 eV.", "With the Fermi level at the valence-band top, the formation energy is 1.83 eV at a charge of 0. By these runs that charge is never stable.", "H₂ is taken as no richer than at 1000 K and 1 bar, and all else is at 0 K. Steam and hydrogen's other gaseous compounds are counted only as solids at 0 K, so in a crystal that hydrogen reduces easily the true formation energy is higher. With the Fermi level less than 1.07 eV above the valence-band top its energy is below zero, so it would form until it had pushed the Fermi level back.", "The remaining notes are on the crystal's structure and ground state.", "Without spin–orbit coupling, a wide gap in r²SCAN of an oxide of Bi is typically within about 10% of the measured edge of absorption."]}, "run_times": {"this_property": ["Our DFT code, r²SCAN single point (20 atoms, 36 k-points): 10 s on 4 vCPUs (AMD EPYC 9R45).", "Our DFT code, HSE06 single point with band energies (20 atoms, 36 k-points, bands at 4 k-points): 1.8 min on 16 vCPUs (AMD EPYC).", "Our DFT code, r²SCAN single point with band energies (20 atoms, 64 k-points, bands at 4 k-points): 21 s on 4 vCPUs (Intel Xeon 6975P-C).", "Our DFT code, r²SCAN DFPT Γ-point phonons, permittivity and Born charges with their ground state (20 atoms, 36 k-points, further k-points of its own for the field's response): 6 s on one H100 GPU.", "pydefect, finite-size charge corrections, 24 runs: 2 to 4 s each on 4 vCPUs, summing to 63 s.", "Its runs, timed or not, include those on the perfect crystal, and any on an element, but not those behind its hull of competing phases."]}}